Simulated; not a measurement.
{"reaction": "[Ti(OH)₄(H₂O)₂] + C₂H₈O₇P₂ ⇌ [TiO(C₂H₆O₇P₂)(H₂O)₃] + 2 H₂O", "what": "Exchange of hydroxide, oxide or water for C₂H₈O₇P₂, to give Ti(IV) with 1 × 1-hydroxyethane-1,1-diphosphonate, at a net charge of 0", "ligand": {"name": "1-hydroxyethane-1,1-diphosphonate", "as_a_neutral_molecule": "C₂H₈O₇P₂", "SMILES_without_its_movable_protons,_and_with_its_donors_numbered": "[O-:1]P([O-:2])(=[O:3])C(C)([O-:7])P([O-:4])([O-:5])=[O:6]"}, "about": "An equilibrium in water at 25 °C and infinite dilution, of the sort that decides what wet etches, cleans and polishes dissolve and keep in solution. A complex here has one central atom, and is given in its lowest form found, with whatever number of bound waters that has. Ions and ligands are crossed to fill series, so many of these species would really precipitate, polymerise or react further, or form too slowly to be seen, and none of that is considered.", "series": ["Exchange of hydroxide, oxide or water for C₂H₈O₇P₂, to give M(IV) with 1 × 1-hydroxyethane-1,1-diphosphonate, at a net charge of 0", "Exchange of hydroxide, oxide or water for L, with a charge of 0, to give Ti(IV) with 1 × L, at a net charge of 0", "Exchange of hydroxide, oxide or water for C₂H₈O₇P₂, to give Ti(IV) with n × 1-hydroxyethane-1,1-diphosphonate, at a net charge of 0", "Exchange of hydroxide, oxide or water for C₂H₈O₇P₂, to give Ti(IV) with 1 × 1-hydroxyethane-1,1-diphosphonate, at a net charge of q"], "method": {"solvent": "There are two models of the water, both inside a continuum. The fuller one gives each solute 12 explicit outer waters, beyond any that are bound to its centre. The other has no outer waters. The continuum has no hydrogen bonds, and hydrates small or highly charged ions too weakly, so without outer waters a reaction that neutralises charge is often too favourable by many powers of ten.", "structures": "The learned potential OrbMol-v2, with a cheap continuum and corrections from DFT, searched the number of bound waters, the donors, the protons' places, the shape and the conformation. The lowest forms were then relaxed in B3LYP-D4 by PySCF, in C-PCM water with SMD's radii, with def2-SVP on H to F, def2-TZVP on heavier atoms (less the main groups' f functions), and diffuse functions on N, chalcogens and halogens. They were ranked by their free energy in ωB97M-V, the main method, less 8 kJ/mol for each bound water, which is our estimate of its gain from outer waters. The lowest was given outer waters, as were any close second and any likely form with one or two more bound waters, which may last only among outer ones. The lowest of those was then taken, by that method and the potential's vibrations, or by DFT's own where those were in doubt. It's used in every method. The model with no outer waters uses the form from which that cluster was begun, which needn't be its own lowest. Except under its clusters, a species is described below as it is with no outer waters.", "outer_waters": "The learned potential searched about 250 arrangements of the outer waters on that form, and B3LYP-D4 relaxed the whole of the likeliest cluster in which the solute keeps its protons and ligands. Its vibrations are from one-sided differences of DFT's forces, less the potential's estimate of their anharmonic error. A solute X has the chemical potential of X(H₂O)₁₂, less that of (H₂O)₁₂ at a twelfth of the liquid's concentration. One minimum so stands for the liquid's many arrangements. Bound waters may come off as it relaxes, which leaves more than 12 outer ones, and those further ones are subtracted at water's own chemical potential. The solute's conformation isn't searched again among the waters, so it may keep an inner hydrogen bond that they would really open. A free ligand, or an ion with only water's ligands, usually has the mean of two or three independent searches. Any CCSD(T) value with outer waters is ωB97M-V's, plus what CCSD(T) changes in the reaction without them, in which each proton is for this counted as H₃O⁺ less H₂O. There is none if a species has another form among the waters.", "free_energies": "All methods share the terms for nuclear motion: a rigid rotor with B3LYP-D4's unscaled harmonic vibrations, from differences of its forces, with Grimme's free-rotor entropy for modes under about 100 cm⁻¹. Small imaginary wavenumbers, which waters' nearly free turns often give, count as real. The terms include the spin's multiplicity and the symmetry number, which for a complex and its clusters is that of its donors on the nearest ideal polyhedron, halved if it's chiral and its ligand isn't. A linear complex has the whole molecule's, if that is larger. Other forms, conformers and orbital degeneracy aren't counted. Solutes are at 1 mol/L, and water is the pure liquid.", "stand_ins": "So it searched again, with a closed-shell element standing in for the centre, for the outer waters of [Ti(OH)₄(H₂O)₂], and for the outer waters of [TiO(C₂H₆O₇P₂)(H₂O)₃]. DFT relaxed both results with the real element, and the second was taken if it was clearly lower or a new form.", "open_forms": "Where one of the free ligand's lowest forms was closed by a hydrogen bond from an acidic OH, its open conformers were searched too, and the lowest was also given outer waters, unless it lay far higher.", "energies": "Final energies are single points by PySCF, in the def2-TZVPD basis with density fitting, in SMD's continuum of water at 25 °C, with SMD18's radii for Br and I and at least 2 Å for each metal. Elements past Kr have def2's scalar-relativistic core potentials, and there is no other relativity, no spin–orbit coupling and no counterpoise correction. The second continuum is C-PCM, with 1.2 times the van der Waals radii (1.32 Å for H, and at least 2.4 Å for metals) and no surface tensions. The values in a vacuum are on the same structures. There most ions with two or more negative charges don't bind their last electrons, which only the basis holds in.", "water": "With outer waters, a water molecule's chemical potential is the step from (H₂O)₁₂ to (H₂O)₁₃, by the means of about 16 searches of each. Without them, it's that of one molecule in the continuum, at 55.34 mol/L.", "properties": "Charges, spins and Wiberg's bond orders are of ωB97M-V's orbitals in SMD, in intrinsic atomic orbitals that are built on the free atoms' Hartree–Fock orbitals. The frontier levels are that calculation's too, where the lowest empty one is often a diffuse state, and the dipole is about the centre of mass.", "tests": "Of 464 species that were searched again with twice the starts, 13 came out over 14 kJ/mol lower with outer waters, which is 2.5 powers of ten in a constant, and 13 as much higher. The largest fall was 25 kJ/mol. Of 925 searches of outer waters on ions that had several, 1 ended over 25 kJ/mol above their middle one, or the lower of two. Such a stray is left out, but wouldn't be noticed in a complex with a ligand, which nearly always has only one. In 189 reactions with no outer waters, ωB97M-V/def2-QZVPPD was 2.9 kJ/mol from the main method on average (4.2% of their free energies' mean size). In 189 reactions with no outer waters, ωB97M-V by Psi4 was 0.9 kJ/mol from the main method on average (1.3% of their free energies' mean size).", "runs": "The runs below include those on rival forms, whose warnings needn't apply to the forms that are used."}, "results": [{"model": "with 12 outer waters", "equation": "[Ti(OH)₄(H₂O)₂] + C₂H₈O₇P₂ ⇌ [TiO(C₂H₆O₇P₂)(H₂O)₃] + 2 H₂O", "known_error": "We found too few measured constants of this sort to check it. As a rough guide, this is the check of our binding constants. Against 553 binding constants that were measured, or follow from measured constants, ωB97M-V's values with 12 outer waters were 2.5 powers of ten off on average (50% of their mean size), with a mean error of +1.8.", "scatter": "Independent searches of one solute's outer waters scatter by about 6 kJ/mol, which here is a standard deviation of about 1.4 in the value.", "log₁₀ K of exchange": {"ωB97M-V": 14.0, "PBE0-D3(BJ)": 13.2, "r²SCAN-D4": 10.1}, "agreement": "The 3 methods agree in sign, and span 3.9, or 28% of ωB97M-V's value. They share the structures and the model of the water, whose errors aren't in that spread."}, {"model": "with no outer waters", "equation": "[Ti(OH)₄(H₂O)₂] + C₂H₈O₇P₂ ⇌ [TiO(C₂H₆O₇P₂)(H₂O)₃] + 2 H₂O", "known_error": "We found too few measured constants of this sort to check it. As a rough guide, this is the check of our binding constants. Against 553 binding constants that were measured, or follow from measured constants, ωB97M-V's values with no outer waters were 9.3 powers of ten off on average (185% of their mean size), with a mean error of +9.3.", "log₁₀ K of exchange": {"ωB97M-V": 18.3, "PBE0-D3(BJ)": 17.8, "r²SCAN-D4": 15.3, "LC-ωPBE-D3(BJ)": 21.0}, "agreement": "The 4 methods agree in sign, and span 5.7, or 31% of ωB97M-V's value. They share the structures and the model of the water, whose errors aren't in that spread.", "in_another_continuum": {"ωB97M-V in C-PCM": 16.0}}], "free_energy's_parts_kJ_per_mol": {"ωB97M-V energy in a vacuum": -34.4, "ωB97M-V SMD solvation": -83.1, "B3LYP-D4 nuclear motion, with spin and symmetry": 13.2, "total with no outer waters": -104.3, "ωB97M-V change to the model with outer waters": 24.7, "total with 12 outer waters": -79.6}, "species": [{"species": "[Ti(OH)₄(H₂O)₂]", "spin": "singlet", "coordination_number": 6, "shape": "distorted octahedral", "opposite_each_other": ["H₂O and OH", "H₂O and OH", "OH and OH"], "bonds_to_the_centre": [{"donor": "OH", "B3LYP-D4_lengths_Å": [1.843, 1.851, 1.873, 1.9], "ωB97M-V_bond_orders": [0.96, 0.92, 0.86, 0.77]}, {"donor": "H₂O", "B3LYP-D4_lengths_Å": [2.32, 2.424], "ωB97M-V_bond_orders": [0.22, 0.17]}], "ωB97M-V_charges_e": {"Ti": 1.49, "OH, on average": -0.43, "H₂O, on average": 0.12}, "most_positive_proton": {"on": "O", "ωB97M-V_charge_e": 0.427, "B3LYP-D4_bond_length_Å": 0.97}, "ωB97M-V_levels_eV": {"highest filled": -10.737, "lowest empty": 0.595}, "ωB97M-V_dipole_D": 10.85, "ωB97M-V_SMD_solvation_energy_kJ_per_mol": -156.3, "B3LYP-D4_zero_point_energy_kJ_per_mol": 260.5, "symmetry_number": 2, "searched": {"relaxations by the learned potential": 264, "constitutions ranked by DFT": 17, "forms that DFT began to relax": 7}, "other_forms": [{"form": "[Ti(OH)₄]", "spin": "singlet", "shape": "tetrahedral", "donors": {"OH": 4}, "free_energy_above_it_with_no_outer_waters_kJ_per_mol": {"ωB97M-V": -23.2, "PBE0-D3(BJ)": -31.7, "r²SCAN-D4": -17.3, "LC-ωPBE-D3(BJ)": -33.4}}, {"form": "[Ti(OH)₄(H₂O)]", "spin": "singlet", "shape": "trigonal bipyramidal", "donors": {"OH": 4, "H₂O": 1}, "free_energy_above_it_with_no_outer_waters_kJ_per_mol": {"ωB97M-V": -15.1, "PBE0-D3(BJ)": -18.9, "r²SCAN-D4": -11.7, "LC-ωPBE-D3(BJ)": -19.8}}], "forms_compared_with_outer_waters": {"about": "Each is from its own search, and as DFT left it. Their free energies are by ωB97M-V and the learned potential's vibrations, and are unsure by about 10 kJ/mol. ", "forms": [{"form": "[Ti(OH)₄(H₂O)₂]", "spin": "singlet", "shape": "octahedral", "donors": {"OH": 4, "H₂O": 2}, "free_energy_kJ_per_mol": 0}, {"form": "[Ti(OH)₄(H₂O)]", "spin": "singlet", "shape": "trigonal bipyramidal", "donors": {"OH": 4, "H₂O": 1}, "free_energy_kJ_per_mol": 0}, {"form": "[Ti(OH)₄]", "spin": "singlet", "shape": "tetrahedral", "donors": {"OH": 4}, "free_energy_kJ_per_mol": 4}]}, "its_clusters_with_outer_waters": [{"hydrogen_bonds_given_to_the_outer_waters": 8, "hydrogen_bonds_taken_from_them": 6, "ωB97M-V_charge_on_them_e": 0.03, "B3LYP-D4_bonds_to_the_centre_Å": {"OH": [1.845, 1.846, 1.859, 1.969], "H₂O": [2.232, 2.536]}, "ωB97M-V_chemical_potential_less_that_with_no_outer_waters_kJ_per_mol": 7.1}, {"hydrogen_bonds_given_to_the_outer_waters": 6, "hydrogen_bonds_taken_from_them": 6, "ωB97M-V_charge_on_them_e": 0.01, "B3LYP-D4_bonds_to_the_centre_Å": {"OH": [1.823, 1.834, 1.872, 1.958], "H₂O": [2.372, 2.415]}, "ωB97M-V_chemical_potential_less_that_with_no_outer_waters_kJ_per_mol": -1.8}]}, {"species": "C₂H₈O₇P₂", "spin": "singlet", "the_ligands'_movable_protons_are_on": {"phosphoryl O": 4, "alcohol O": 1}, "conformation": "closed by a hydrogen bond from an acidic OH to another of its oxygens", "most_positive_proton": {"on": "O", "ωB97M-V_charge_e": 0.451, "B3LYP-D4_bond_length_Å": 0.976}, "ωB97M-V_most_negative_donor's_charge_e": -1.05, "ωB97M-V_levels_eV": {"highest filled": -10.23, "lowest empty": 0.71}, "ωB97M-V_dipole_D": 6.48, "ωB97M-V_SMD_solvation_energy_kJ_per_mol": -87.7, "B3LYP-D4_zero_point_energy_kJ_per_mol": 336.8, "symmetry_number": 1, "searched": {"relaxations by the learned potential": 528, "constitutions ranked by DFT": 3, "forms that DFT began to relax": 8}, "other_forms": [{"form": "C₂H₈O₇P₂", "spin": "singlet", "the_ligands'_movable_protons_are_on": {"phosphoryl O": 4, "alcohol O": 1}, "free_energy_above_it_with_no_outer_waters_kJ_per_mol": {"ωB97M-V": 6.8, "PBE0-D3(BJ)": 8.3, "r²SCAN-D4": 8.7, "LC-ωPBE-D3(BJ)": 6.3}}], "its_clusters_with_outer_waters": [{"hydrogen_bonds_given_to_the_outer_waters": 4, "hydrogen_bonds_taken_from_them": 5, "ωB97M-V_charge_on_them_e": 0.27, "ωB97M-V_chemical_potential_less_that_with_no_outer_waters_kJ_per_mol": -46.1}, {"hydrogen_bonds_given_to_the_outer_waters": 4, "hydrogen_bonds_taken_from_them": 6, "ωB97M-V_charge_on_them_e": 0.22, "ωB97M-V_chemical_potential_less_that_with_no_outer_waters_kJ_per_mol": -39.7}, {"hydrogen_bonds_given_to_the_outer_waters": 5, "hydrogen_bonds_taken_from_them": 7, "ωB97M-V_charge_on_them_e": 0.28, "ωB97M-V_chemical_potential_less_that_with_no_outer_waters_kJ_per_mol": -45.6}]}, {"species": "[TiO(C₂H₆O₇P₂)(H₂O)₃]", "spin": "singlet", "coordination_number": 6, "shape": "distorted octahedral", "opposite_each_other": ["H₂O and O", "H₂O and phosphoryl O of C₂H₆O₇P₂", "H₂O and phosphoryl O of C₂H₆O₇P₂"], "bonds_to_the_centre": [{"donor": "phosphoryl O of C₂H₆O₇P₂", "B3LYP-D4_lengths_Å": [1.965, 1.989], "ωB97M-V_bond_orders": [0.55, 0.52]}, {"donor": "O", "B3LYP-D4_lengths_Å": [1.636], "ωB97M-V_bond_orders": [1.98]}, {"donor": "H₂O", "B3LYP-D4_lengths_Å": [2.112, 2.118, 2.366], "ωB97M-V_bond_orders": [0.35, 0.34, 0.16]}], "ωB97M-V_charges_e": {"Ti": 1.39, "C₂H₆O₇P₂": -1.24, "O": -0.63, "H₂O, on average": 0.16}, "the_ligands'_movable_protons_are_on": {"phosphoryl O": 2, "alcohol O": 1}, "most_positive_proton": {"on": "O", "ωB97M-V_charge_e": 0.45, "B3LYP-D4_bond_length_Å": 0.971}, "ωB97M-V_levels_eV": {"highest filled": -9.855, "lowest empty": 0.369}, "ωB97M-V_dipole_D": 19.14, "ωB97M-V_SMD_solvation_energy_kJ_per_mol": -265.5, "B3LYP-D4_zero_point_energy_kJ_per_mol": 489.9, "symmetry_number": 1, "searched": {"relaxations by the learned potential": 924, "constitutions ranked by DFT": 96, "forms that DFT began to relax": 19}, "other_forms": [{"form": "[Ti(C₂H₆O₇P₂)(OH)₂(H₂O)₂]", "spin": "singlet", "shape": "octahedral", "donors": {"phosphoryl O of C₂H₆O₇P₂": 2, "H₂O": 2, "OH": 2}, "the_ligands'_movable_protons_are_on": {"phosphoryl O": 2, "alcohol O": 1}, "free_energy_above_it_with_no_outer_waters_kJ_per_mol": {"ωB97M-V": 14.8, "PBE0-D3(BJ)": 7.7, "r²SCAN-D4": 0.7, "LC-ωPBE-D3(BJ)": 20.0}}, {"form": "[Ti(C₂H₆O₇P₂)(OH)₂(H₂O)]", "spin": "singlet", "shape": "octahedral", "donors": {"phosphoryl O of C₂H₆O₇P₂": 2, "alcohol OH of C₂H₆O₇P₂": 1, "OH": 2, "H₂O": 1}, "the_ligands'_movable_protons_are_on": {"phosphoryl O": 2, "alcohol O, bound to the centre": 1}, "free_energy_above_it_with_no_outer_waters_kJ_per_mol": {"ωB97M-V": 10.6, "PBE0-D3(BJ)": 3.4, "r²SCAN-D4": 0.6, "LC-ωPBE-D3(BJ)": 11.1}}], "B3LYP-D4_harmonic_wavenumbers_cm⁻¹": "57 65 90 113 124 139 146 158 161 170 182 186 203 209 214 221 225 242 252 256 259 269 282 301 304 316 332 341 344 372 390 406 410 420 438 476 503 524 546 563 593 601 641 680 778 790 850 873 938 961 970 1009 1056 1066 1086 1116 1143 1162 1223 1329 1384 1431 1444 1554 1592 1635 3049 3135 3155 3493 3531 3737 3743 3743 3755 3804 3820 3820", "B3LYP-D4_atoms_Å": "Ti 0.000 0.000 0.000; O 0.950 1.657 0.461; P 1.985 2.285 1.410; O 3.448 2.028 0.806; O 1.825 3.734 1.678; C 1.947 1.234 2.937; C 0.680 1.515 3.742; O 3.069 1.526 3.773; P 2.035 -0.526 2.386; O 0.728 -0.837 1.651; O 3.289 -0.710 1.582; O 1.977 -1.441 3.685; H 0.643 0.860 4.624; H -0.219 1.342 3.135; H 0.683 2.561 4.079; O -1.558 0.309 0.395; O 2.048 -0.741 -0.925; O -0.415 -1.953 -0.707; O -0.195 0.702 -1.982; H 2.802 -1.480 4.201; H 3.900 1.390 3.290; H 0.451 0.492 -2.676; H -1.285 -2.154 -1.090; H 3.681 1.072 0.794; H 2.469 -0.129 -1.547; H -1.073 0.693 -2.398; H 0.255 -2.375 -1.270; H 2.684 -0.833 -0.181", "its_clusters_with_outer_waters": [{"hydrogen_bonds_given_to_the_outer_waters": 7, "hydrogen_bonds_taken_from_them": 7, "ωB97M-V_charge_on_them_e": 0.26, "B3LYP-D4_bonds_to_the_centre_Å": {"phosphoryl O of C₂H₆O₇P₂": [1.978, 1.982], "O": [1.647], "H₂O": [2.057, 2.11, 2.478]}, "ωB97M-V_chemical_potential_less_that_with_no_outer_waters_kJ_per_mol": -34.6}], "the_first_cluster's_B3LYP-D4_atoms_Å": "Ti 0.000 0.000 0.000; O 0.629 1.873 0.088; P 1.708 2.767 0.705; O 3.039 2.718 -0.172; O 1.305 4.203 0.836; C 2.177 1.948 2.298; C 1.014 1.998 3.293; O 3.352 2.549 2.840; P 2.621 0.199 1.863; O 1.307 -0.461 1.418; O 3.662 0.236 0.766; O 3.081 -0.521 3.159; H 1.283 1.448 4.206; H 0.103 1.556 2.869; H 0.803 3.043 3.564; O -1.415 0.048 0.842; O 2.001 -0.190 -1.448; O -0.190 -1.968 -0.569; O -0.731 0.561 -1.898; H 4.090 -0.431 3.487; H 3.186 3.512 3.009; H -0.098 1.175 -2.373; H -1.120 -2.269 -0.777; H 3.496 1.846 -0.068; H 2.010 0.637 -1.971; H -0.947 -0.178 -2.538; H 0.372 -2.281 -1.333; H 2.771 -0.139 -0.842; O 6.862 -1.925 2.262; H 7.806 -1.998 2.469; H 6.801 -1.224 1.569; O 2.707 5.208 3.001; H 3.439 5.783 2.729; H 2.170 5.073 2.187; O -3.361 1.615 -1.966; H -2.417 1.346 -1.964; H -3.636 1.542 -2.893; O 1.155 2.106 -2.949; H 1.191 2.188 -3.914; H 1.052 3.029 -2.602; O -1.336 -1.464 -3.524; H -1.932 -1.963 -2.916; H -1.859 -1.262 -4.315; O 0.748 4.650 -1.942; H 0.910 4.651 -0.973; H 1.378 5.294 -2.298; O -3.900 -0.499 -0.212; H -3.084 -0.306 0.306; H -3.895 0.220 -0.884; O 1.217 -2.462 -2.795; H 1.687 -1.641 -2.530; H 0.443 -2.148 -3.307; O 6.343 0.198 0.601; H 5.353 0.174 0.598; H 6.613 0.307 -0.323; O -2.653 -2.562 -1.393; H -3.089 -3.414 -1.244; H -3.230 -1.861 -0.978; O 5.427 -0.337 3.974; H 5.969 -0.985 3.456; H 5.734 0.547 3.644; O 6.072 2.023 2.736; H 6.291 1.548 1.907; H 5.119 2.247 2.649"}], "run_times": ["a search by a learned potential (OrbMol-v2, with a cheap continuum), with single points by B3LYP-D4 in C-PCM water in PySCF, 2 runs (3 to 18 atoms): 18 to 147 s each on 8 vCPUs (AMD EPYC).", "relaxation of the likeliest forms by B3LYP-D4 in C-PCM water, in PySCF, 4 runs (15 to 19 atoms): 50 to 489 s each on 8 vCPUs (AMD EPYC, Intel Xeon).", "a search by a learned potential (OrbMol-v2, with a cheap continuum), with single points and forces by B3LYP-D4 in C-PCM water in PySCF (18 atoms): 146 s on 8 vCPUs (Intel Xeon).", "relaxation of the likeliest forms by B3LYP-D4 in C-PCM water, in PySCF (3 atoms): 17 s on 4 vCPUs (AMD EPYC).", "vibrations by B3LYP-D4 in C-PCM water, in PySCF, 3 runs (3 to 12 atoms): 5 to 366 s each on 4 vCPUs (AMD EPYC).", "def2-TZVPD single points in PySCF, in four functionals in SMD water, and in ωB97M-V also in C-PCM and a vacuum, 10 runs (3 to 19 atoms): 11 to 693 s each on 4 vCPUs (AMD EPYC).", "vibrations by B3LYP-D4 in C-PCM water, in PySCF, 4 runs (15 to 25 atoms): 216 to 1,577 s each on 16 vCPUs (AMD EPYC, Intel Xeon).", "a search for forms with more bound waters by a learned potential (OrbMol-v2, with a cheap continuum), with single points by B3LYP-D4 in C-PCM water in PySCF, 2 runs (18 to 31 atoms): 66 to 125 s each on 8 vCPUs (AMD EPYC, Intel Xeon).", "a search of outer waters by a learned potential (OrbMol-v2, with a cheap continuum), 15 runs (45 to 64 atoms): 400 to 1,239 s each on 32 vCPUs (AMD EPYC, Intel Xeon).", "relaxation with outer waters by B3LYP-D4 in C-PCM water, in PySCF, 22 runs (45 to 55 atoms): 397 to 1,291 s each on 16 vCPUs (AMD EPYC, Intel Xeon).", "a search of outer waters by a learned potential (OrbMol-v2, with a cheap continuum), with a closed-shell stand-in for the centre, 9 runs (45 to 64 atoms): 612 to 2,168 s each on 32 vCPUs (AMD EPYC, Intel Xeon).", "def2-TZVPD single points in PySCF, in three functionals in SMD water, 8 runs (45 to 51 atoms): 791 to 1,201 s each on 16 vCPUs (AMD EPYC).", "vibrations with outer waters by B3LYP-D4 in C-PCM water, in PySCF, 18 runs (51 to 64 atoms): 1,324 to 4,404 s each on 32 vCPUs (AMD EPYC, Intel Xeon).", "a search by a learned potential (OrbMol-v2, with a cheap continuum), with single points by B3LYP-D4 in C-PCM water in PySCF, 2 runs (19 to 31 atoms): 160 to 1,084 s each on 16 vCPUs (AMD EPYC).", "a search by a learned potential (OrbMol-v2, with a cheap continuum), with single points and forces by B3LYP-D4 in C-PCM water in PySCF, 3 runs (19 to 34 atoms): 192 to 1,245 s each on 16 vCPUs (AMD EPYC).", "def2-TZVPD single points in PySCF, in three functionals in SMD water, 6 runs (55 atoms): 689 to 1,316 s each on 32 vCPUs (AMD EPYC, Intel Xeon).", "relaxation of the likeliest forms by B3LYP-D4 in C-PCM water, in PySCF, 3 runs (28 to 31 atoms): 676 to 942 s each on 16 vCPUs (AMD EPYC).", "def2-TZVPD single points in PySCF, in four functionals in SMD water, and in ωB97M-V also in C-PCM and a vacuum, 10 runs (25 to 31 atoms): 879 to 1,673 s each on 8 vCPUs (AMD EPYC).", "vibrations by B3LYP-D4 in C-PCM water, in PySCF, 2 runs (28 atoms): 994 to 1,225 s each on 32 vCPUs (AMD EPYC).", "relaxation with outer waters by B3LYP-D4 in C-PCM water, in PySCF, 2 runs (64 atoms): 1,317 to 1,745 s each on 32 vCPUs (AMD EPYC).", "def2-TZVPD single points in PySCF, in three functionals in SMD water (64 atoms): 1,352 s on 60 vCPUs (AMD EPYC)."]}